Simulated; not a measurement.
{"formula": "ZrS2", "space_group": "P6_3mc", "property": "point defect", "of": {"defect": "interstitial Li"}, "method": {"name": "r²SCAN+rVV10 supercell at one k-point, searched from several starting structures in PBEsol, corrected for its size, and set against HSE06's band edges", "program": "VASP 6.6.1, with our DFT code for the band edges and the permittivity, and pydefect 0.10.1 for the correction"}, "notes": ["Charges from +1 to −1 were calculated, in a supercell of 54 atoms whose images lie 11.0 Å apart. There, at one mean-value k-point, away from Γ, VASP relaxed eight defect structures with PBEsol, and then, with r²SCAN+rVV10, the best at each charge that the defect held. A relaxation stops, often at its first step in the second functional, once it is predicted to gain under 4 meV more in the first or 8 meV in the second, and that gain is counted. One that runs out of steps may have up to 50 meV left. The size correction (after Kumagai and Oba) uses a static permittivity of 5 to 43 by axis.", "Only its likeliest places were calculated, so a lower one may have been missed. Only the nearest neighbours are listed, so longer bonds may be left out.", "The remaining notes are on the crystal's structure and ground state.", "The gap in r²SCAN+rVV10 is typically 20 to 30% too narrow, by our tests."], "structure": {"cell": {"a": 3.677, "c": 11.854}, "sites": [["Zr", "2b", "1/3", "2/3", 0], ["S", "2a", 0, 0, 0.1216], ["S", "2b", "1/3", "2/3", 0.3785]], "relaxed_in": "r²SCAN+rVV10", "starting_structure": "a calculated one from the Open Quantum Materials Database"}, "values": {"host_band_gap_eV": 1.78, "stable_charges": [1, 0], "transition_levels": [{"charges": "+1/0", "above_valence_band_eV": 1.76, "below_conduction_band_eV": 0.02, "kind": "shallow donor"}], "formation_energy_with_fermi_level_at_valence_band_top_eV": {"+1": -1.57, "0": 0.2}, "formation_energy_with_fermi_level_in_mid_gap_eV": -0.67, "growth_for_these_energies": {"favours_the_defect": "most", "chemical_potentials_from_elements_at_0_K_eV": {"Li": -2.04}, "in_equilibrium_with": ["solid LiZr₄S₈ from Alexandria"]}}, "ground_state": {"method": "r²SCAN+rVV10", "program": "our DFT code", "energy_above_hull_meV_per_atom": 0, "magnetic_order": "none"}, "notes_on_the_results": {"notes": ["Aligned by the mean electrostatic potential, HSE06's valence-band top lies 0.31 eV below r²SCAN+rVV10's, and its conduction-band bottom 0.19 eV above r²SCAN+rVV10's, whose gap is 1.29 eV with the supercell's settings. Unless it is said below, a deep level stays put while those edges move, so its depth changes by that edge's shift.", "The level (+1/0) is shallow: no deeper state of its electron was found by a search that began in PBEsol, and a hydrogen-like model with a calculated band mass of 0.76 free-electron masses binds it by roughly 0.022 eV.", "At a charge of +1, it has 6 S at 2.56 to 2.66 Å.", "From its element at 0 K, whatever else that would form, it costs 2.04 eV less.", "With the Fermi level less than 1.57 eV above the valence-band top its energy is below zero, so it would form until it had pushed the Fermi level back."], "on_the_method": {"known_error": "This sort of defect wasn't checked systematically, but donors' levels deeper than 0.1 eV were 0.4 eV from measured ones on average, and anion vacancies' 0.6 eV; formation energies were 0.5 eV off for Schottky and Frenkel pairs, nearly all in halides, and a like calculation of neutral oxygen vacancies was 0.8 eV off."}}, "run_times": {"this_property": ["Our DFT code, r²SCAN single point, 2 runs (6 atoms): 6 s (72 k-points) and 8 s (400 k-points) on 4 vCPUs (AMD EPYC).", "Our DFT code, r²SCAN single point with band energies, 4 runs (6 atoms): from 6 s (72 k-points, bands at 24 k-points) to 9 s (72 k-points, bands at 64 k-points) on 4 vCPUs (AMD EPYC), summing to 30 s.", "Our DFT code, HSE06 single point with band energies (6 atoms, 192 k-points, bands at 1 k-point): 22 s on 16 vCPUs (AMD EPYC).", "Our DFT code, r²SCAN DFPT Γ-point phonons, permittivity and Born charges with their ground state (6 atoms, 192 k-points, 576-point k-mesh for the density and further k-points of its own for the field's response): 22 s on 16 vCPUs (AMD EPYC).", "pydefect, finite-size charge corrections, 9 runs: 2 to 3 s each on 4 vCPUs (AMD EPYC), summing to 26 s.", "Its runs, timed or not, include those on the perfect crystal, and any on an element, but not those behind its hull of competing phases."]}}